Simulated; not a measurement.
{"formula": "Ca4MgAl2Si3O14", "space_group": "P1", "property": "Seebeck coefficient against doping and temperature", "of": {"carriers": "holes"}, "method": {"name": "Boltzmann equation at a constant relaxation time, on HSE06's bands with spin–orbit coupling, as our own script fitted them to its levels and r²SCAN's", "program": "The DFT code and BoltzTraP2 26.3.1", "known_error": "In our only tests with gaps over 1 eV in r²SCAN, on three oxides and TiCoSb, whose gaps reach 2.2 eV, it fell short of all 14 measured coefficients, typically by a third."}, "notes": ["BoltzTraP2 interpolated the bands from 290 k-points that symmetry leaves distinct, and misses further points near the edges by about 1 meV.", "Each mass is that of one parabolic band with as many holes and the same conductivity or Seebeck coefficient.", "While one sign of carrier conducts, the coefficient depends on how the relaxation time changes with energy, and not on its length. The second set of values has scattering in proportion to the density of states, which in doped crystals missed measurements by more, nearly always falling short, and sometimes had the wrong sign.", "The highest power factor is sought among the dopings of 10¹⁷ to 10²¹ per cm³ that give the coefficient the carriers' own sign, and leave the Fermi level within 0.5 eV of the gap.", "Doping only moves the Fermi level in the static crystal's bands, which is crude at 10²¹ per cm³. Phonon drag and polarons are left out, and whether the crystal can be so doped or so heated isn't calculated.", "The remaining notes are on the crystal's structure and ground state.", "The gap in r²SCAN is typically 20 to 30% too narrow, by our tests."], "caution": "Some of these results are doubtful; see the notes after them.", "values": {"net_doping_per_cm3": [1e+18, 1e+19, 1e+20, 1e+21], "seebeck_coefficient_microvolt_per_K": {"300 K": [716, 517, 318, 106], "600 K": [741, 543, 343, 134], "900 K": [761, 563, 364, 160]}, "seebeck_coefficient_with_scattering_by_density_of_states_microvolt_per_K": {"300 K": [745, 546, 347, 133], "600 K": [757, 558, 358, 143], "900 K": [762, 563, 364, 153]}, "seebeck_coefficient_by_axis_microvolt_per_K": {"best conducting": {"300 K": [717, 518, 318, 106], "600 K": [741, 542, 343, 133], "900 K": [758, 560, 361, 156]}, "second": {"300 K": [625, 426, 225, 16], "600 K": [791, 594, 405, 307], "900 K": [954, 756, 559, 370]}, "third": {"300 K": [643, 444, 246, 59], "600 K": [821, 624, 428, 266], "900 K": [912, 715, 519, 339]}}, "conductivity_over_relaxation_time_1e18_per_ohm_m_s": {"300 K": [0.0055, 0.055, 0.55, 5.2], "600 K": [0.0048, 0.048, 0.48, 4.4], "900 K": [0.0039, 0.039, 0.39, 3.5]}, "conductivity_over_relaxation_time_by_axis_1e18_per_ohm_m_s": {"best conducting": {"300 K": [0.016, 0.16, 1.6, 16], "600 K": [0.014, 0.14, 1.4, 13], "900 K": [0.012, 0.12, 1.2, 10]}, "second": {"300 K": [0.00012, 0.0012, 0.011, 0.043], "600 K": [7e-05, 0.0007, 0.0069, 0.065], "900 K": [0.00011, 0.0011, 0.011, 0.13]}, "third": {"300 K": [6.3e-05, 0.00062, 0.0058, 0.03], "600 K": [5e-05, 0.0005, 0.0049, 0.045], "900 K": [7.1e-05, 0.00071, 0.0071, 0.078]}}, "fermi_level_below_the_valence_band_top_eV": {"300 K": [-0.17, -0.11, -0.05, 0.03], "600 K": [-0.37, -0.25, -0.13, 0.02], "900 K": [-0.58, -0.4, -0.22, -0.02]}, "conductivity_mass_in_electron_masses": {"300 K": [5.1, 5.1, 5.1, 5.4], "600 K": [5.8, 5.8, 5.9, 6.4], "900 K": [7.2, 7.2, 7.2, 8.0]}, "seebeck_mass_in_electron_masses": {"300 K": [5.6, 5.6, 5.4, 3.9], "600 K": [3.4, 3.4, 3.3, 2.6], "900 K": [2.6, 2.6, 2.6, 2.2]}, "highest_power_factor_over_relaxation_time_1e10_W_per_m_K2_s": {"300 K": 8.1, "600 K": 9.3, "900 K": 9.4}, "doping_at_that_power_factor_per_cm3": {"300 K": 4e+20, "600 K": 5e+20, "900 K": 7e+20}, "seebeck_coefficient_at_that_power_factor_microvolt_per_K": {"300 K": 187, "600 K": 196, "900 K": 198}, "gap_of_these_bands_eV": 6.03}, "structure": {"cell": {"a": 5.023, "b": 7.742, "c": 7.777, "alpha": 90.12, "beta": 89.68, "gamma": 89.62}, "sites": [["Ca", "1a", 0, 0, 0], ["Ca", "1a", 0.0238, 0.3421, 0.332], ["Ca", "1a", 0.0233, 0.849, 0.5247], ["Ca", "1a", 0.0347, 0.5292, 0.8442], ["Mg", "1a", 0.5222, 0.1776, 0.6641], ["Al", "1a", 0.5291, 0.6765, 0.1741], ["Al", "1a", 0.5688, 0.8137, 0.8133], ["Si", "1a", 0.4626, 0.0313, 0.3042], ["Si", "1a", 0.4741, 0.3224, 0.0303], ["Si", "1a", 0.585, 0.5349, 0.5222], ["O", "1a", 0.2275, 0.8096, 0.8139], ["O", "1a", 0.266, 0.5389, 0.5169], ["O", "1a", 0.3056, 0.0904, 0.477], ["O", "1a", 0.3316, 0.2924, 0.8483], ["O", "1a", 0.3312, 0.4989, 0.1093], ["O", "1a", 0.3242, 0.8483, 0.2467], ["O", "1a", 0.3469, 0.168, 0.1556], ["O", "1a", 0.7083, 0.6628, 0.6683], ["O", "1a", 0.7283, 0.6058, 0.3442], ["O", "1a", 0.7257, 0.7455, 0.0046], ["O", "1a", 0.7294, 0.3513, 0.5545], ["O", "1a", 0.7383, 0.9995, 0.7567], ["O", "1a", 0.7804, 0.0276, 0.3053], ["O", "1a", 0.792, 0.3239, 0.039]], "relaxed_in": "r²SCAN", "starting_structure": "a calculated one from the Materials Project"}, "ground_state": {"method": "r²SCAN", "program": "dft", "energy_above_hull_meV_per_atom": 35, "magnetic_order": "none"}, "notes_on_the_results": {"notes": ["The holes are so heavy that they may hop rather than move in bands, which the calculation assumes.", "The bands are r²SCAN's, corrected by a fit to HSE06's own levels at 40 k-points. Near the edges the fit misses a point that is left out of it by about 1 meV, on average.", "The bands have a gap of 6.03 eV, against a gap of 5.01 eV in r²SCAN with spin–orbit coupling.", "Within 0.3 eV of their top, the valence bands have maxima at the zone-boundary point k = (0.5, 0, 0) (one valley) and at the zone-boundary point k = (0.5, 0.5, 0.5) (one valley, 0.23 eV lower). Here k is in the reciprocal axes of the conventional cell. Valleys with a barrier of under 15 meV between them count as one.", "The values without an axis are for grains of all orientations side by side. In so low a symmetry the axes are the conductivity's principal ones, which are found anew at each doping and temperature. It can conduct under 5% as well along the second and along the third as it does at best, so the coefficient there is of little use."]}, "run_times": {"this_property": ["r²SCAN+SOC single point with band energies, 6 runs (24 atoms, 36 k-points): from 31 s (bands at 10 k-points) to 80 s (bands at 74 k-points) on 16 vCPUs (AMD EPYC), summing to 6.5 min.", "Gaussian-process model of a hybrid's correction to the bands, 3 runs: 2 to 3 s each on 4 vCPUs (Intel Xeon), summing to 7 s.", "HSE06+SOC single point with band energies, 3 runs (24 atoms, 18 k-points, light settings): from 1.7 min (bands at 12 k-points) to 2.8 min (bands at 9 k-points) on 32 vCPUs, summing to 6.7 min.", "BoltzTraP2, band interpolation and Boltzmann transport (24 atoms, 28 bands, 290 irreducible k-points): 9 s on 4 vCPUs (Intel Xeon).", "BoltzTraP2, band interpolation and search for valleys (24 atoms, 28 bands, 290 irreducible k-points): 3 s on 4 vCPUs (Intel Xeon).", "Together these used 5.3 vCPU-hours."]}}